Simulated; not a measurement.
{"material": "Si₀.₇₈₁₂₅Ge₀.₂₁₈₇₅/Si₀.₄₆₈₇₅Ge₀.₅₃₁₂₅ on Si(110)", "family": "junctions of silicon, germanium and tin", "design": {"substrate": "Si", "face": "110", "first": "Si0.78125Ge0.21875", "second": "Si0.46875Ge0.53125"}, "junction": "Si₀.₇₈₁₂₅Ge₀.₂₁₈₇₅/Si₀.₄₆₈₇₅Ge₀.₅₃₁₂₅ on Si(110)", "substrate": "Si", "face": "110", "method": "VASP. Each layer is strained to the substrate's lattice and relaxed in r²SCAN+rVV10. Its band edges are HSE06's, plus the shift that spin–orbit coupling gives the valence edge in r²SCAN. A superlattice of the two, relaxed in r²SCAN, lines them up. An alloy's conduction edge is the centre of its lowest unfolded valley. Its valence edge comes from the centre of its cell's three top levels, split again by the standard three-band formula, with its parents' calculated splitting under this strain and the cell's own strength of spin–orbit coupling.", "check_against_measurements": {"summary": "Against 19 measured junctions on (001), the barrier for holes missed by 0.10 eV on average, which passed narrowly. Most were measured by only one laboratory each, 17 have pure silicon as one side, and only three differ in tin, by up to 10%. The four barriers for electrons all join silicon to alloys with at most 35% germanium, so those in germanium-rich or tin alloys are unchecked, as are junctions of germanium with its tin alloys, the (110) face and the gaps.", "properties": {"barrier for holes": {"bar": "met", "least_change_taken_as_resolved": "0.2 eV"}, "barrier for electrons": {"bar": "missed, with only four measured junctions against the six needed, though those were 0.05 eV off on average", "least_change_taken_as_resolved": "0.2 eV"}}}, "limits": "The atoms are at rest and the interfaces abrupt. Each layer is taken as coherent and uniform, whether or not it could be grown so. This method's gaps are mostly too small, by up to about 0.3 eV in cubic III–V compounds, 0.5 in cubic II–VI ones and 0.9 in ZnO, so it can close a narrow gap that is really open. Against the centre of the top levels in cells of 256 atoms, in r²SCAN without spin–orbit coupling, an alloy's valence edge was mostly within 0.04 eV, but up to 0.12 too low in alloys of very unlike anions, whose highest, partly localised level lay up to 0.18 above it. The small cell also mixes the valleys, so the conduction edge can lie 0.3 eV above the cell's lowest level, and is then uncertain by about 0.1.", "definition": "A barrier is the step in energy that a carrier meets in passing from the first layer into the second, as the mean of the superlattice's two interfaces. For electrons it is the second layer's conduction edge less the first's, and for holes the first layer's valence edge less the second's.", "barriers_eV": {"HSE06": {"electrons": 0.058, "holes": -0.316}, "HSE06 with spin–orbit coupling": {"electrons": 0.058, "holes": -0.333}}, "alignment_as_calculated": "of type II, with electrons in the first layer and holes in the second, whose edges lie 0.61 eV apart, though its smaller barrier is near enough to zero for the method's error to change the type", "first_layer": {"material": "Si0.78125Ge0.21875", "cell": "one special quasirandom structure of 32 atoms", "unstrained_a_by_Vegards_law_A": 5.48, "mean_strain_in_plane_percent": -0.88, "strain_along_growth_axis_percent": 0.25, "mean_tensile_stress_in_plane_GPa": -1.7, "mean_bond_lengths_A": {"Ge–Ge": 2.42, "Si–Ge": 2.379, "Si–Si": 2.347}, "band_gap_eV": {"HSE06": 0.965, "HSE06 with spin–orbit coupling": 0.938}, "HSE06_valleys_above_conduction_edge_eV": {"Δ": [0.07, 0.07, 0.0], "X": [0.17, 0.18, 0.06], "L": [0.99, 0.99, 0.85, 0.86], "Γ": [2.09]}, "splitting_of_top_two_valence_bands_from_its_parents_under_this_strain_eV": 0.052, "small_cells_own_highest_level_above_the_valence_edge_eV": -0.008, "structure_before_relaxing": {"cell_A": [[7.682, 0.0, 0.0], [0.0, 10.864, 0.0], [0.0, 0.0, 7.791]], "symbols": ["Si", "Si", "Si", "Si", "Si", "Si", "Si", "Si", "Si", "Si", "Si", "Si", "Si", "Si", "Si", "Ge", "Si", "Si", "Ge", "Si", "Ge", "Si", "Si", "Si", "Si", "Si", "Ge", "Si", "Ge", "Ge", "Ge", "Si"], "positions_A": [[0.0, 0.0, 0.974], [0.0, 1.358, 2.922], [1.92, 2.716, 2.922], [1.92, 4.074, 0.974], [0.0, 0.0, 4.869], [0.0, 1.358, 6.817], [1.92, 2.716, 6.817], [1.92, 4.074, 4.869], [0.0, 5.432, 0.974], [0.0, 6.79, 2.922], [1.92, 8.148, 2.922], [1.92, 9.506, 0.974], [0.0, 5.432, 4.869], [0.0, 6.79, 6.817], [1.92, 8.148, 6.817], [1.92, 9.506, 4.869], [3.841, 0.0, 0.974], [3.841, 1.358, 2.922], [5.762, 2.716, 2.922], [5.762, 4.074, 0.974], [3.841, 0.0, 4.869], [3.841, 1.358, 6.817], [5.762, 2.716, 6.817], [5.762, 4.074, 4.869], [3.841, 5.432, 0.974], [3.841, 6.79, 2.922], [5.762, 8.148, 2.922], [5.762, 9.506, 0.974], [3.841, 5.432, 4.869], [3.841, 6.79, 6.817], [5.762, 8.148, 6.817], [5.762, 9.506, 4.869]]}, "structure_after_relaxing": {"cell_A": [[7.682, 0.0, 0.0], [0.0, 10.864, 0.0], [0.0, 0.0, 7.769]], "symbols": ["Si", "Si", "Si", "Si", "Si", "Si", "Si", "Si", "Si", "Si", "Si", "Si", "Si", "Si", "Si", "Ge", "Si", "Si", "Ge", "Si", "Ge", "Si", "Si", "Si", "Si", "Si", "Ge", "Si", "Ge", "Ge", "Ge", "Si"], "positions_A": [[0.009, 0.015, 0.972], [0.023, 1.339, 2.907], [1.909, 2.714, 2.908], [1.913, 4.059, 0.975], [-0.012, 0.033, 4.855], [0.0, 1.359, 6.805], [1.913, 2.72, 6.805], [1.894, 4.035, 4.854], [0.007, 5.426, 0.969], [0.019, 6.756, 2.906], [1.913, 8.129, 2.881], [1.912, 9.506, 0.971], [0.012, 5.43, 4.859], [0.025, 6.761, 6.806], [1.89, 8.151, 6.829], [1.891, 9.477, 4.855], [3.83, 0.01, 0.968], [3.817, 1.364, 2.887], [5.771, 2.721, 2.904], [5.77, 4.089, 0.951], [3.854, 0.03, 4.86], [3.839, 1.384, 6.826], [5.768, 2.726, 6.809], [5.789, 4.066, 4.876], [3.836, 5.406, 0.992], [3.822, 6.781, 2.886], [5.769, 8.154, 2.906], [5.768, 9.553, 0.975], [3.832, 5.411, 4.833], [3.818, 6.787, 6.827], [5.796, 8.176, 6.805], [5.788, 9.528, 4.851]]}}, "second_layer": {"material": "Si0.46875Ge0.53125", "cell": "one special quasirandom structure of 32 atoms", "unstrained_a_by_Vegards_law_A": 5.548, "mean_strain_in_plane_percent": -2.09, "strain_along_growth_axis_percent": 0.83, "mean_tensile_stress_in_plane_GPa": -4.1, "mean_bond_lengths_A": {"Ge–Ge": 2.414, "Si–Ge": 2.372, "Si–Si": 2.337}, "band_gap_eV": {"HSE06": 0.708, "HSE06 with spin–orbit coupling": 0.663}, "HSE06_valleys_above_conduction_edge_eV": {"Δ": [0.24, 0.24, 0.0], "X": [0.36, 0.35, 0.01], "L": [0.91, 0.91, 0.54, 0.56], "Γ": [1.74]}, "splitting_of_top_two_valence_bands_from_its_parents_under_this_strain_eV": 0.103, "small_cells_own_highest_level_above_the_valence_edge_eV": -0.004, "structure_before_relaxing": {"cell_A": [[7.682, 0.0, 0.0], [0.0, 10.864, 0.0], [0.0, 0.0, 7.946]], "symbols": ["Ge", "Ge", "Ge", "Ge", "Ge", "Si", "Si", "Si", "Si", "Si", "Si", "Ge", "Si", "Ge", "Si", "Si", "Ge", "Si", "Ge", "Ge", "Ge", "Ge", "Ge", "Si", "Si", "Ge", "Ge", "Ge", "Si", "Si", "Ge", "Si"], "positions_A": [[0.0, 0.0, 0.993], [0.0, 1.358, 2.98], [1.92, 2.716, 2.98], [1.92, 4.074, 0.993], [0.0, 0.0, 4.966], [0.0, 1.358, 6.953], [1.92, 2.716, 6.953], [1.92, 4.074, 4.966], [0.0, 5.432, 0.993], [0.0, 6.79, 2.98], [1.92, 8.148, 2.98], [1.92, 9.506, 0.993], [0.0, 5.432, 4.966], [0.0, 6.79, 6.953], [1.92, 8.148, 6.953], [1.92, 9.506, 4.966], [3.841, 0.0, 0.993], [3.841, 1.358, 2.98], [5.762, 2.716, 2.98], [5.762, 4.074, 0.993], [3.841, 0.0, 4.966], [3.841, 1.358, 6.953], [5.762, 2.716, 6.953], [5.762, 4.074, 4.966], [3.841, 5.432, 0.993], [3.841, 6.79, 2.98], [5.762, 8.148, 2.98], [5.762, 9.506, 0.993], [3.841, 5.432, 4.966], [3.841, 6.79, 6.953], [5.762, 8.148, 6.953], [5.762, 9.506, 4.966]]}, "structure_after_relaxing": {"cell_A": [[7.682, 0.0, 0.0], [0.0, 10.864, 0.0], [0.0, 0.0, 7.911]], "symbols": ["Ge", "Ge", "Ge", "Ge", "Ge", "Si", "Si", "Si", "Si", "Si", "Si", "Ge", "Si", "Ge", "Si", "Si", "Ge", "Si", "Ge", "Ge", "Ge", "Ge", "Ge", "Si", "Si", "Ge", "Ge", "Ge", "Si", "Si", "Ge", "Si"], "positions_A": [[0.014, 0.034, 0.953], [0.004, 1.35, 2.98], [1.948, 2.751, 2.997], [1.919, 4.082, 0.962], [0.012, -0.023, 4.978], [0.028, 1.374, 6.905], [1.894, 2.749, 6.892], [1.919, 4.084, 4.969], [0.012, 5.473, 1.013], [0.03, 6.753, 2.981], [1.894, 8.136, 2.995], [1.921, 9.439, 0.989], [0.01, 5.424, 4.921], [0.024, 6.757, 6.909], [1.947, 8.136, 6.894], [1.921, 9.443, 4.945], [3.828, 0.035, 1.015], [3.836, 1.355, 2.982], [5.732, 2.751, 2.997], [5.761, 4.117, 0.989], [3.83, -0.022, 4.917], [3.814, 1.373, 6.906], [5.791, 2.751, 6.892], [5.761, 4.115, 4.945], [3.828, 5.473, 0.959], [3.812, 6.751, 2.98], [5.791, 8.136, 2.996], [5.762, 9.491, 0.985], [3.83, 5.423, 4.976], [3.815, 6.758, 6.909], [5.731, 8.138, 6.892], [5.762, 9.49, 4.948]]}}, "superlattice_before_relaxing": {"cell_A": [[7.682, 0.0, 0.0], [0.0, 10.864, 0.0], [0.0, 0.0, 31.36]], "symbols": ["Si", "Si", "Si", "Si", "Si", "Si", "Si", "Si", "Si", "Si", "Si", "Si", "Si", "Si", "Si", "Ge", "Si", "Si", "Ge", "Si", "Ge", "Si", "Si", "Si", "Si", "Si", "Ge", "Si", "Ge", "Ge", "Ge", "Si", "Si", "Si", "Si", "Si", "Si", "Si", "Si", "Si", "Si", "Si", "Si", "Si", "Si", "Si", "Si", "Ge", "Si", "Si", "Ge", "Si", "Ge", "Si", "Si", "Si", "Si", "Si", "Ge", "Si", "Ge", "Ge", "Ge", "Si", "Ge", "Ge", "Ge", "Ge", "Ge", "Si", "Si", "Si", "Si", "Si", "Si", "Ge", "Si", "Ge", "Si", "Si", "Ge", "Si", "Ge", "Ge", "Ge", "Ge", "Ge", "Si", "Si", "Ge", "Ge", "Ge", "Si", "Si", "Ge", "Si", "Ge", "Ge", "Ge", "Ge", "Ge", "Si", "Si", "Si", "Si", "Si", "Si", "Ge", "Si", "Ge", "Si", "Si", "Ge", "Si", "Ge", "Ge", "Ge", "Ge", "Ge", "Si", "Si", "Ge", "Ge", "Ge", "Si", "Si", "Ge", "Si"], "positions_A": [[0.009, 0.015, 0.972], [0.023, 1.339, 2.907], [1.909, 2.714, 2.908], [1.913, 4.059, 0.975], [7.67, 0.033, 4.855], [0.0, 1.359, 6.805], [1.913, 2.72, 6.805], [1.894, 4.035, 4.854], [0.007, 5.426, 0.969], [0.019, 6.756, 2.906], [1.913, 8.129, 2.881], [1.912, 9.506, 0.971], [0.012, 5.43, 4.859], [0.025, 6.761, 6.806], [1.89, 8.151, 6.829], [1.891, 9.477, 4.855], [3.83, 0.01, 0.968], [3.817, 1.364, 2.887], [5.771, 2.721, 2.904], [5.77, 4.089, 0.951], [3.854, 0.03, 4.86], [3.839, 1.384, 6.826], [5.768, 2.726, 6.809], [5.789, 4.066, 4.876], [3.836, 5.406, 0.992], [3.822, 6.781, 2.886], [5.769, 8.154, 2.906], [5.768, 9.553, 0.975], [3.832, 5.411, 4.833], [3.818, 6.787, 6.827], [5.796, 8.176, 6.805], [5.788, 9.528, 4.851], [0.009, 0.015, 8.741], [0.023, 1.339, 10.676], [1.909, 2.714, 10.677], [1.913, 4.059, 8.744], [7.67, 0.033, 12.624], [0.0, 1.359, 14.575], [1.913, 2.72, 14.575], [1.894, 4.035, 12.623], [0.007, 5.426, 8.738], [0.019, 6.756, 10.676], [1.913, 8.129, 10.651], [1.912, 9.506, 8.74], [0.012, 5.43, 12.628], [0.025, 6.761, 14.576], [1.89, 8.151, 14.598], [1.891, 9.477, 12.624], [3.83, 0.01, 8.737], [3.817, 1.364, 10.657], [5.771, 2.721, 10.673], [5.77, 4.089, 8.721], [3.854, 0.03, 12.629], [3.839, 1.384, 14.595], [5.768, 2.726, 14.578], [5.789, 4.066, 12.646], [3.836, 5.406, 8.761], [3.822, 6.781, 10.655], [5.769, 8.154, 10.675], [5.768, 9.553, 8.745], [3.832, 5.411, 12.603], [3.818, 6.787, 14.596], [5.796, 8.176, 14.574], [5.788, 9.528, 12.62], [0.014, 0.034, 16.492], [0.004, 1.35, 18.519], [1.948, 2.751, 18.536], [1.919, 4.082, 16.501], [0.012, 10.841, 20.517], [0.028, 1.374, 22.444], [1.894, 2.749, 22.431], [1.919, 4.084, 20.508], [0.012, 5.473, 16.552], [0.03, 6.753, 18.52], [1.894, 8.136, 18.534], [1.921, 9.439, 16.528], [0.01, 5.424, 20.46], [0.024, 6.757, 22.448], [1.947, 8.136, 22.432], [1.921, 9.443, 20.483], [3.828, 0.035, 16.554], [3.836, 1.355, 18.521], [5.732, 2.751, 18.536], [5.761, 4.117, 16.528], [3.83, 10.842, 20.456], [3.814, 1.373, 22.445], [5.791, 2.751, 22.431], [5.761, 4.115, 20.484], [3.828, 5.473, 16.498], [3.812, 6.751, 18.519], [5.791, 8.136, 18.535], [5.762, 9.491, 16.524], [3.83, 5.423, 20.515], [3.815, 6.758, 22.448], [5.731, 8.138, 22.431], [5.762, 9.49, 20.486], [0.014, 0.034, 24.403], [0.004, 1.35, 26.43], [1.948, 2.751, 26.447], [1.919, 4.082, 24.412], [0.012, 10.841, 28.428], [0.028, 1.374, 30.355], [1.894, 2.749, 30.342], [1.919, 4.084, 28.419], [0.012, 5.473, 24.463], [0.03, 6.753, 26.43], [1.894, 8.136, 26.445], [1.921, 9.439, 24.439], [0.01, 5.424, 28.371], [0.024, 6.757, 30.359], [1.947, 8.136, 30.343], [1.921, 9.443, 28.394], [3.828, 0.035, 24.465], [3.836, 1.355, 26.432], [5.732, 2.751, 26.447], [5.761, 4.117, 24.439], [3.83, 10.842, 28.367], [3.814, 1.373, 30.356], [5.791, 2.751, 30.342], [5.761, 4.115, 28.395], [3.828, 5.473, 24.409], [3.812, 6.751, 26.43], [5.791, 8.136, 26.446], [5.762, 9.491, 24.435], [3.83, 5.423, 28.426], [3.815, 6.758, 30.359], [5.731, 8.138, 30.342], [5.762, 9.49, 28.397]]}, "superlattice_after_relaxing": {"cell_A": [[7.682, 0.0, 0.0], [0.0, 10.864, 0.0], [0.0, 0.0, 31.36]], "symbols": ["Si", "Si", "Si", "Si", "Si", "Si", "Si", "Si", "Si", "Si", "Si", "Si", "Si", "Si", "Si", "Ge", "Si", "Si", "Ge", "Si", "Ge", "Si", "Si", "Si", "Si", "Si", "Ge", "Si", "Ge", "Ge", "Ge", "Si", "Si", "Si", "Si", "Si", "Si", "Si", "Si", "Si", "Si", "Si", "Si", "Si", "Si", "Si", "Si", "Ge", "Si", "Si", "Ge", "Si", "Ge", "Si", "Si", "Si", "Si", "Si", "Ge", "Si", "Ge", "Ge", "Ge", "Si", "Ge", "Ge", "Ge", "Ge", "Ge", "Si", "Si", "Si", "Si", "Si", "Si", "Ge", "Si", "Ge", "Si", "Si", "Ge", "Si", "Ge", "Ge", "Ge", "Ge", "Ge", "Si", "Si", "Ge", "Ge", "Ge", "Si", "Si", "Ge", "Si", "Ge", "Ge", "Ge", "Ge", "Ge", "Si", "Si", "Si", "Si", "Si", "Si", "Ge", "Si", "Ge", "Si", "Si", "Ge", "Si", "Ge", "Ge", "Ge", "Ge", "Ge", "Si", "Si", "Ge", "Ge", "Ge", "Si", "Si", "Ge", "Si"], "positions_A": [[0.016, -0.001, 0.958], [0.022, 1.334, 2.888], [1.909, 2.711, 2.895], [1.917, 4.064, 0.97], [7.668, 0.037, 4.841], [0.0, 1.361, 6.79], [1.914, 2.72, 6.791], [1.892, 4.031, 4.839], [0.012, 5.421, 0.98], [0.021, 6.755, 2.906], [1.91, 8.127, 2.866], [1.919, 9.487, 0.945], [0.011, 5.426, 4.853], [0.026, 6.759, 6.798], [1.889, 8.151, 6.812], [1.89, 9.481, 4.837], [3.826, -0.01, 0.989], [3.816, 1.366, 2.884], [5.77, 2.722, 2.891], [5.762, 4.118, 0.96], [3.855, 0.031, 4.854], [3.84, 1.385, 6.818], [5.768, 2.726, 6.799], [5.79, 4.062, 4.866], [3.826, 5.433, 0.944], [3.82, 6.786, 2.859], [5.771, 8.153, 2.891], [5.763, 9.545, 0.956], [3.831, 5.406, 4.806], [3.817, 6.784, 6.805], [5.797, 8.174, 6.788], [5.789, 9.529, 4.836], [0.01, 0.012, 8.72], [0.024, 1.335, 10.652], [1.909, 2.71, 10.652], [1.913, 4.059, 8.726], [7.67, 0.03, 12.598], [-0.001, 1.378, 14.523], [1.912, 2.721, 14.53], [1.893, 4.035, 12.59], [0.008, 5.426, 8.731], [0.021, 6.759, 10.667], [1.913, 8.131, 10.64], [1.912, 9.504, 8.725], [0.013, 5.426, 12.616], [0.025, 6.749, 14.569], [1.89, 8.129, 14.582], [1.891, 9.475, 12.619], [3.83, 0.007, 8.724], [3.816, 1.36, 10.641], [5.772, 2.717, 10.656], [5.77, 4.09, 8.708], [3.854, 0.028, 12.616], [3.842, 1.406, 14.56], [5.77, 2.731, 14.545], [5.79, 4.07, 12.622], [3.835, 5.406, 8.745], [3.821, 6.783, 10.641], [5.769, 8.154, 10.659], [5.768, 9.552, 8.727], [3.83, 5.406, 12.587], [3.82, 6.781, 14.585], [5.799, 8.153, 14.538], [5.789, 9.53, 12.604], [0.008, 0.053, 16.505], [0.005, 1.357, 18.539], [1.95, 2.755, 18.548], [1.916, 4.077, 16.504], [0.014, 10.838, 20.532], [0.029, 1.373, 22.459], [1.893, 2.749, 22.445], [1.92, 4.086, 20.523], [0.007, 5.477, 16.541], [0.03, 6.751, 18.519], [1.895, 8.138, 18.55], [1.914, 9.46, 16.556], [0.011, 5.426, 20.465], [0.025, 6.758, 22.456], [1.947, 8.136, 22.449], [1.922, 9.438, 20.501], [3.832, 0.056, 16.53], [3.836, 1.353, 18.52], [5.732, 2.751, 18.547], [5.77, 4.088, 16.515], [3.829, 10.841, 20.46], [3.813, 1.373, 22.452], [5.793, 2.751, 22.44], [5.761, 4.12, 20.494], [3.838, 5.445, 16.546], [3.811, 6.746, 18.547], [5.79, 8.136, 18.551], [5.767, 9.499, 16.545], [3.829, 5.425, 20.542], [3.815, 6.759, 22.47], [5.73, 8.139, 22.447], [5.762, 9.489, 20.501], [0.015, 0.038, 24.424], [0.003, 1.354, 26.456], [1.948, 2.757, 26.472], [1.919, 4.081, 24.429], [0.012, 10.845, 28.456], [0.029, 1.357, 30.406], [1.895, 2.747, 30.385], [1.919, 4.083, 28.453], [0.012, 5.473, 24.471], [0.031, 6.748, 26.44], [1.893, 8.134, 26.457], [1.921, 9.44, 24.454], [0.009, 5.426, 28.385], [0.026, 6.769, 30.367], [1.948, 8.158, 30.362], [1.921, 9.444, 28.401], [3.827, 0.038, 24.478], [3.835, 1.359, 26.447], [5.731, 2.755, 26.465], [5.762, 4.117, 24.451], [3.83, 10.845, 28.38], [3.811, 1.352, 30.391], [5.789, 2.747, 30.375], [5.761, 4.111, 28.42], [3.828, 5.472, 24.425], [3.811, 6.749, 26.445], [5.793, 8.134, 26.463], [5.762, 9.492, 24.453], [3.83, 5.427, 28.443], [3.813, 6.765, 30.371], [5.729, 8.162, 30.379], [5.762, 9.489, 28.414]]}, "run_times": ["r²SCAN+rVV10 relaxation of a strained layer in VASP, 2 runs (32 atoms): 757 to 1,202 s each on 16 vCPUs (AMD EPYC, Intel Xeon).", "r²SCAN and HSE06 levels of a strained layer in VASP, 2 runs (32 atoms): 749 to 2,707 s each on 16 vCPUs (AMD EPYC, Intel Xeon).", "r²SCAN levels of a strained layer, without and with spin–orbit coupling, in VASP, 2 runs (32 atoms): 397 to 528 s each on 16 vCPUs (AMD EPYC, Intel Xeon).", "r²SCAN relaxation of the superlattice in VASP (128 atoms): 1,273 s on 60 vCPUs (Intel Xeon)."]}